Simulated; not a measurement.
{"formula": "Cr3NiRh4", "space_group": "I4/mmm", "property": "orbital make-up of the electronic states", "method": {"name": "r²SCAN, with Löwdin's projections of the states", "program": "our DFT code", "known_error": "In our tests on 61 crystals, our DFT code and VASP agreed within 0.05 eV on a centre and 1 point on a share nine times in ten, but another choice of orbitals often changes a share by 10 to 60% of itself, and typically moves a centre by 0.1 eV, or by 0.3 for an early metal's d and 0.7 for a metal's p."}, "notes": ["Our DFT code projects the states on free atoms' orbitals, made orthogonal by Löwdin's method, and our own script averages over energy, so counts and shares are approximate.", "A shell's centre is the mean energy of the middle 80% of its filled states, over all its element's atoms, and its marks are the means around their 10% and 90% points. Its count includes its share of the bonds, so a formally empty shell has one too.", "Energies are from the Fermi level, and states are counted down to −12 eV, or −17 for Cr 3d. A shell may have gaps between its marks, so its centre is a mean and needn't be a level. Weight in a distant band can pull a mark far out, and the centre too.", "Densities of states are of both spins, and are converged to about 5%, except beside narrow peaks and in dips. Those at the Fermi level are averaged over about 0.1 eV, so beside a steep edge they take in its tail.", "The rest of the states lies in shells that aren't named, such as most elements' outer s, or in no orbital, as between the atoms. Most metals' empty p shells aren't projected on, so their neighbours' counts and shares take in part of that weight.", "The remaining notes are on the crystal's structure and ground state.", "r²SCAN puts the magnetic metals Cr, Fe and Co too low in energy beside many of their compounds, so one that has been made can seem unstable, most of all where that element is among its competing phases.", "r²SCAN can give a metal moments that are too large, or that the real one lacks, and can choose the wrong order.", "r²SCAN's large moments on Cr made several metals' volumes over 5% too large in our tests."], "structure": {"cell": {"a": 3.8, "c": 14.576}, "sites": [["Cr", "2a", 0, 0, 0], ["Cr", "4e", 0, 0, 0.2506], ["Ni", "2b", 0, 0, 0.5], ["Rh", "8g", 0, 0.5, 0.1227]], "relaxed_in": "r²SCAN", "starting_structure": "a calculated one from the Alexandria database"}, "values": {"filled_shells": {"Cr 3d": {"electrons_per_atom": 4.9, "centre_eV": -2.07, "lower_mark_eV": -4.5, "upper_mark_eV": -0.4}, "Ni 3d": {"electrons_per_atom": 8.7, "centre_eV": -2.09, "lower_mark_eV": -4.1, "upper_mark_eV": -0.6}, "Rh 4d": {"electrons_per_atom": 8.3, "centre_eV": -2.94, "lower_mark_eV": -4.9, "upper_mark_eV": -0.8}}, "states_at_the_fermi_level_per_eV_per_atom": 1.09, "mean_states_per_eV_per_atom_in_ranges_from_the_fermi_level": {"−1.5 to 0 eV": 1.46, "−0.3 to 0 eV": 1.16, "0 to 0.3 eV": 1.03, "0 to 1.5 eV": 0.73}, "shares_at_the_fermi_level_percent": {"Rh 4d": 41, "Cr 3d": 31, "Ni 3d": 18, "the rest": 10}, "states_at_the_fermi_level_per_eV_per_atom_of_its_element": {"Cr 3d": 0.91, "Ni 3d": 1.58, "Rh 4d": 0.89}}, "ground_state": {"method": "r²SCAN", "program": "our DFT code", "energy_above_hull_meV_per_atom": 28, "magnetic_order": "antiferromagnetic"}, "notes_on_the_results": {"notes": ["Within 1.5 eV of the Fermi level the density of states, per eV and atom and averaged over about 0.1 eV, is highest (1.80) at the lower end of that range. Within 1.5 eV of the Fermi level it is lowest (0.20) at the upper end of that range."]}, "run_times": {"this_property": ["Our DFT code, r²SCAN single point with density of states (16 atoms, 243 k-points, 1,445-point k-mesh for the density of states, spin-polarised): 85 s on 16 vCPUs (Intel Xeon)."]}}